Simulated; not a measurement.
{"material": "3 layers of MoSe₂, stacked as AbA CaC AbA, with added electrons or holes", "series": ["3 layers of MoSe₂, stacked as AbA CaC AbA: the density of added electrons changes"], "method": "Plane-wave PAW DFT in VASP, for free-standing layers, in r²SCAN+rVV10, rev-vdW-DF2, rev-vdW-DF2 with spin–orbit coupling and LDA at 380 eV and 27×27 k-points. Each method's structures were relaxed with no field or carriers, and their atoms are held, so only the electrons respond. Electrons are added, or for a negative density taken away, with Fermi–Dirac fillings at 300 K and a truncated Coulomb interaction. So their field is the same on both sides, as between two distant, equal gates. A point is null where that field would pull the electrons out into the vacuum. Energies are the electrons' free energies. There is no magnetism, and spin–orbit coupling only where it's named, though it can decide which valleys the carriers fill. VASP's BRMIX warning comes at the first mixing, since the runs start from neutral atoms. Each layer's type of structure is assumed, and it may never have been made in that form. The FFT grids are set by hand, so that compared runs share them, and VASP warns wherever one is under its accurate size.", "definitions": "A stacking's letters are its planes' sites from the bottom, with capitals for the anions and a space between layers. The potential's step is the electrostatic potential in the vacuum above less that below, and so is positive where the dipole points up. With carriers, each side's sloping potential is carried on to the plane midway between the outermost atoms. Each list runs over the stated points.", "known_errors": ["Against measurements, r²SCAN+rVV10's mean absolute error, as a share of their mean, is 38% for the steps of MoS₂'s and WSe₂'s bilayers with up to 5×10¹² carriers/cm² (Deb et al., arXiv:2206.12215; 9 values, mostly too high; 82% in changes between like cases, with 8 of 13 the right way; mark missed). The marks are our own, and were set beforehand. In rev-vdW-DF2 with spin–orbit coupling the error is 52%, with 13 of those changes the right way. Those devices had one gate, where this calculation has two, and their authors warn that the probe underestimates the step under a gate.", "With the atoms held, the lattice's own response is missing."], "added_electrons_1e13_per_cm2": [-3, -1, -0.3, 0, 0.3, 1, 3], "stack": {"potential's_step_mV": {"r²SCAN+rVV10": [0.0, 0.0, 0.0, 0.0, 0.0, 0.0, 0.0], "rev-vdW-DF2": [0.0, 0.0, 0.0, 0.0, 0.0, 0.0, 0.0], "rev-vdW-DF2 with spin–orbit coupling": [0.0, 0.0, 0.0, 0.0, 0.0, 0.0, 0.0], "LDA": [0.0, 0.0, 0.0, 0.0, 0.0, 0.0, 0.0]}, "carriers'_share_on_each_layer_from_the_bottom": {"r²SCAN+rVV10": [[0.25, 0.49, 0.25], [0.23, 0.54, 0.23], [0.22, 0.56, 0.22], null, [0.23, 0.55, 0.23], [0.24, 0.51, 0.24], [0.29, 0.42, 0.29]], "rev-vdW-DF2": [[0.25, 0.5, 0.25], [0.22, 0.55, 0.22], [0.22, 0.56, 0.22], null, [0.23, 0.54, 0.23], [0.24, 0.52, 0.24], [0.26, 0.47, 0.26]], "rev-vdW-DF2 with spin–orbit coupling": [[0.27, 0.47, 0.27], [0.23, 0.54, 0.23], [0.22, 0.56, 0.22], null, [0.23, 0.54, 0.23], [0.24, 0.52, 0.24], [0.26, 0.47, 0.26]], "LDA": [[0.24, 0.53, 0.24], [0.22, 0.56, 0.22], [0.22, 0.57, 0.22], null, [0.23, 0.54, 0.23], [0.24, 0.52, 0.24], [0.26, 0.49, 0.26]]}, "Fermi_level_over_the_carriers'_band_edge_meV": {"r²SCAN+rVV10": [-66.0, -9.0, 31.0, null, -72.0, -39.0, -7.0], "rev-vdW-DF2": [-62.0, -7.0, 32.0, null, -69.0, -36.0, -2.0], "rev-vdW-DF2 with spin–orbit coupling": [-57.0, -7.0, 32.0, null, -61.0, -27.0, 8.0], "LDA": [-68.0, -9.0, 31.0, null, -67.0, -33.0, 2.0]}}, "r²SCAN+rVV10_structure_of_the_stack": {"cell_A": [[2.8598, -1.6511, 0.0], [2.8598, 1.6511, 0.0], [0.0, 0.0, 31.0]], "fractional_positions": {"Se": "0.0000 0.0000 0.2345; 0.0000 0.0000 0.3416; 0.6667 0.6667 0.4464; 0.6667 0.6667 0.5536; 0.0000 0.0000 0.6584; 0.0000 0.0000 0.7655", "Mo": "0.3333 0.3333 0.2881; 0.0000 0.0000 0.5000; 0.3333 0.3333 0.7119"}}, "run_times": ["r²SCAN+rVV10 relaxation in VASP, 2 runs (3 atoms): 43 to 107 s each on 8 vCPUs (AMD EPYC).", "r²SCAN+rVV10 relaxation in VASP (9 atoms): 259 s on 16 vCPUs (AMD EPYC).", "r²SCAN+rVV10 single point with carriers in VASP, 7 runs (9 atoms): 124 to 298 s each on 32 vCPUs (AMD EPYC, Intel Xeon).", "rev-vdW-DF2 relaxation in VASP, 2 runs (3 to 9 atoms): 89 to 284 s each on 8 vCPUs (AMD EPYC).", "rev-vdW-DF2 single point with carriers in VASP, 7 runs (9 atoms): 73 to 140 s each on 32 vCPUs (AMD EPYC, Intel Xeon).", "rev-vdW-DF2 single point with carriers and spin–orbit coupling in VASP, 7 runs (9 atoms): 1,454 to 2,175 s each on 32 vCPUs (AMD EPYC).", "LDA relaxation in VASP, 2 runs (3 to 9 atoms): 33 to 243 s each on 8 vCPUs (AMD EPYC).", "LDA single point with carriers in VASP, 7 runs (9 atoms): 72 to 106 s each on 32 vCPUs (AMD EPYC)."]}